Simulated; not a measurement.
{"formula": "Pb2(HF2)(PF6)F2", "space_group": "P-1", "property": "infrared spectrum", "method": {"name": "r²SCAN+rVV10, from the harmonic vibrations at Γ and the Born charges, with the response to a field in r²SCAN", "program": "dft", "known_error": "In our tests of r²SCAN on 200 measured infrared and Raman lines of 41 crystals, half of the frequencies were within 1.6% and nine in ten within 7%, soft ones worst, but no intensity was compared with a measurement."}, "notes": ["By symmetry, the optical modes are 18Ag, seen in Raman spectra alone; and 21Au, seen in infrared spectra alone.", "Only a few kinds of bond are examined in naming a mode's motion, so it may also stretch others.", "The lines are at their harmonic, transverse frequencies. Stability away from Γ wasn't calculated. Intensities are areas, averaged over directions and for a mole of the formula as it's written. A relative one has the largest as 100, and is null where symmetry forbids the line. Only the main shares of the kinetic energy are given.", "The values leave out spin–orbit coupling.", "The remaining notes are on the crystal's structure and ground state.", "Without spin–orbit coupling, the gap in r²SCAN+rVV10 of a halide of Tl or Pb is typically about 10% too narrow.", "With spin–orbit coupling a gap in r²SCAN+rVV10 is usually too narrow, so it needn't be nearer the real one than the gap without."], "caution": "Some of these results are doubtful; see the notes after them.", "values": {"infrared_active_lines": 21, "strongest_line_cm-1": 1472, "its_intensity_km_per_mol": 3959, "total_intensity_km_per_mol": 9088, "highest_polar_longitudinal_frequency_cm-1": 1625, "lines": [{"frequency_cm-1": 49, "symmetry": "Ag", "relative_intensity": null, "raman_active": true, "kinetic_energy": "Pb 97%"}, {"frequency_cm-1": 56, "symmetry": "Ag", "relative_intensity": null, "raman_active": true, "kinetic_energy": "Pb 95%"}, {"frequency_cm-1": 56, "symmetry": "Au", "relative_intensity": 2, "raman_active": false, "kinetic_energy": "F 61%, Pb 24%", "motion": "shifts PF₆ groups"}, {"frequency_cm-1": 62, "symmetry": "Au", "relative_intensity": 2, "raman_active": false, "kinetic_energy": "F 62%, Pb 24%", "motion": "shifts PF₆ groups"}, {"frequency_cm-1": 77, "symmetry": "Au", "relative_intensity": 3, "raman_active": false, "kinetic_energy": "F 63%, Pb 23%", "motion": "shifts PF₆ groups"}, {"frequency_cm-1": 78, "symmetry": "Ag", "relative_intensity": null, "raman_active": true, "kinetic_energy": "F 99%", "motion": "turns PF₆ groups"}, {"frequency_cm-1": 84, "symmetry": "Au", "relative_intensity": 0, "raman_active": false, "kinetic_energy": "F 89%", "motion": "shifts HF₂ groups"}, {"frequency_cm-1": 94, "symmetry": "Ag", "relative_intensity": null, "raman_active": true, "kinetic_energy": "F 95%", "motion": "turns PF₆ groups"}, {"frequency_cm-1": 100, "symmetry": "Ag", "relative_intensity": null, "raman_active": true, "kinetic_energy": "F 91%", "motion": "turns PF₆ groups"}, {"frequency_cm-1": 105, "symmetry": "Ag", "relative_intensity": null, "raman_active": true, "kinetic_energy": "F 86%"}, {"frequency_cm-1": 134, "symmetry": "Ag", "relative_intensity": null, "raman_active": true, "kinetic_energy": "Pb 55%, F 45%"}, {"frequency_cm-1": 142, "symmetry": "Au", "relative_intensity": 9, "raman_active": false, "kinetic_energy": "F 88%", "motion": "stretches Pb–F"}, {"frequency_cm-1": 151, "symmetry": "Ag", "relative_intensity": null, "raman_active": true, "kinetic_energy": "F 78%, Pb 22%"}, {"frequency_cm-1": 165, "symmetry": "Au", "relative_intensity": 11, "raman_active": false, "kinetic_energy": "F 93%", "motion": "stretches Pb–F"}, {"frequency_cm-1": 185, "symmetry": "Au", "relative_intensity": 0, "raman_active": false, "kinetic_energy": "F 96%", "motion": "shifts HF₂ groups"}, {"frequency_cm-1": 223, "symmetry": "Ag", "relative_intensity": null, "raman_active": true, "kinetic_energy": "F 98%", "motion": "turns HF₂ groups"}, {"frequency_cm-1": 223, "symmetry": "Au", "relative_intensity": 3, "raman_active": false, "kinetic_energy": "F 97%", "motion": "shifts HF₂ groups"}, {"frequency_cm-1": 291, "symmetry": "Ag", "relative_intensity": null, "raman_active": true, "kinetic_energy": "F 100%", "motion": "stretches Pb–F"}, {"frequency_cm-1": 310, "symmetry": "Ag", "relative_intensity": null, "raman_active": true, "kinetic_energy": "F 100%", "motion": "stretches Pb–F"}, {"frequency_cm-1": 310, "symmetry": "Au", "relative_intensity": 2, "raman_active": false, "kinetic_energy": "F 98%", "motion": "bends PF₆ groups"}, {"frequency_cm-1": 310, "symmetry": "Au", "relative_intensity": 2, "raman_active": false, "kinetic_energy": "F 98%", "motion": "bends PF₆ groups"}, {"frequency_cm-1": 316, "symmetry": "Au", "relative_intensity": 3, "raman_active": false, "kinetic_energy": "F 98%", "motion": "bends PF₆ groups"}, {"frequency_cm-1": 319, "symmetry": "Au", "relative_intensity": 2, "raman_active": false, "kinetic_energy": "F 98%", "motion": "bends PF₆ groups"}, {"frequency_cm-1": 464, "symmetry": "Ag", "relative_intensity": null, "raman_active": true, "kinetic_energy": "F 100%", "motion": "bends PF₆ groups"}, {"frequency_cm-1": 466, "symmetry": "Ag", "relative_intensity": null, "raman_active": true, "kinetic_energy": "F 100%", "motion": "bends PF₆ groups"}, {"frequency_cm-1": 472, "symmetry": "Ag", "relative_intensity": null, "raman_active": true, "kinetic_energy": "F 100%", "motion": "bends PF₆ groups"}, {"frequency_cm-1": 534, "symmetry": "Au", "relative_intensity": 2, "raman_active": false, "kinetic_energy": "F 77%, P 23%", "motion": "bends PF₆ groups"}, {"frequency_cm-1": 546, "symmetry": "Au", "relative_intensity": 2, "raman_active": false, "kinetic_energy": "F 79%, P 21%", "motion": "bends PF₆ groups"}, {"frequency_cm-1": 554, "symmetry": "Ag", "relative_intensity": null, "raman_active": true, "kinetic_energy": "F 100%", "motion": "stretches P–F antisymmetrically"}, {"frequency_cm-1": 558, "symmetry": "Au", "relative_intensity": 3, "raman_active": false, "kinetic_energy": "F 80%, P 19%", "motion": "bends PF₆ groups"}, {"frequency_cm-1": 558, "symmetry": "Ag", "relative_intensity": null, "raman_active": true, "kinetic_energy": "F 100%", "motion": "stretches P–F antisymmetrically"}, {"frequency_cm-1": 652, "symmetry": "Ag", "relative_intensity": null, "raman_active": true, "kinetic_energy": "F 100%", "motion": "stretches H–F symmetrically"}, {"frequency_cm-1": 735, "symmetry": "Ag", "relative_intensity": null, "raman_active": true, "kinetic_energy": "F 100%", "motion": "stretches P–F symmetrically"}, {"frequency_cm-1": 788, "symmetry": "Au", "relative_intensity": 20, "raman_active": false, "kinetic_energy": "P 57%, F 43%", "motion": "stretches P–F antisymmetrically"}, {"frequency_cm-1": 805, "symmetry": "Au", "relative_intensity": 19, "raman_active": false, "kinetic_energy": "P 58%, F 42%", "motion": "stretches P–F antisymmetrically"}, {"frequency_cm-1": 828, "symmetry": "Au", "relative_intensity": 35, "raman_active": false, "kinetic_energy": "P 59%, F 39%", "motion": "stretches P–F antisymmetrically"}, {"frequency_cm-1": 1104, "symmetry": "Au", "relative_intensity": 4, "raman_active": false, "kinetic_energy": "H 97%", "motion": "bends HF₂ groups"}, {"frequency_cm-1": 1285, "symmetry": "Au", "relative_intensity": 4, "raman_active": false, "kinetic_energy": "H 97%", "motion": "bends HF₂ groups"}, {"frequency_cm-1": 1472, "symmetry": "Au", "relative_intensity": 100, "raman_active": false, "kinetic_energy": "H 96%", "motion": "stretches H–F antisymmetrically"}]}, "structure": {"cell": {"a": 4.527, "b": 4.704, "c": 8.717, "alpha": 86.41, "beta": 76.56, "gamma": 81.91}, "sites": [["Pb", "2i", 0.3289, 0.5304, 0.3093], ["P", "1a", 0, 0, 0], ["H", "1f", 0.5, 0, 0.5], ["F", "2i", 0.073, 0.1007, 0.1599], ["F", "2i", 0.1565, 0.2634, 0.9011], ["F", "2i", 0.2126, 0.5209, 0.5842], ["F", "2i", 0.3253, 0.797, 0.963], ["F", "2i", 0.392, 0.0253, 0.3936]], "relaxed_in": "r²SCAN+rVV10", "starting_structure": "a calculated one from the Materials Project"}, "ground_state": {"method": "r²SCAN+rVV10", "program": "dft", "energy_above_hull_meV_per_atom": 0, "magnetic_order": "none"}, "notes_on_the_results": {"notes": ["The Born charges, as means over directions and each element's atoms, are 3.10 for Pb, 4.37 for P, 0.93 for H and −1.15 for F. A line's dipole needn't follow from the mean Born charges, since their principal values run from 0.32 to 2.11 for H and from −2.18 to −0.45 for F.", "A proton lies in a short hydrogen bond, which harmonic vibrations describe poorly."]}, "run_times": {"this_property": ["r²SCAN+rVV10 finite-difference Γ-point phonons with their ground state (14 atoms, 60 k-points): 1.8 min on 16 vCPUs (AMD EPYC).", "r²SCAN DFPT permittivity and Born charges with their ground state (14 atoms, 60 k-points, further k-points of its own for the field's response): 15 s on 16 vCPUs (AMD EPYC).", "Together these used 33 vCPU-minutes."]}}